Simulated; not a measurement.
{"formula": "C15H10F5NO", "space_group": "Cc", "property": "band gap", "method": {"name": "HSE06, without phonons or spin–orbit coupling, but for the values that name the coupling", "program": "dft", "known_error": "In our tests on crystals of molecules or rare-gas atoms, HSE06's gap was 2 to 4.6 eV narrower than our G₀W₀'s and 3.8 narrower than one measured band gap, though 0.3 above one edge of absorption."}, "notes": ["Coordinates of k are in the reciprocal axes of the conventional cell."], "values": {"band_gap_eV": 4.63, "gap_type": "indirect, but nearly direct", "valence_top_at": "zone-boundary point k = (1, 0, 0)", "conduction_bottom_at": "Γ", "least_direct_gap_eV": 4.65, "least_direct_gap_at": "zone-boundary point k = (1, 0, 0)", "band_gap_with_spin_orbit_eV": 4.63}, "structure": {"cell": {"a": 12.791, "b": 10.776, "c": 9.611, "beta": 105.52}, "sites": [["C", "4a", 0, 0.0175, 0], ["C", "4a", 0.0754, 0.2962, 0.0525], ["C", "4a", 0.1766, 0.2236, 0.0598], ["C", "4a", 0.1739, 0.1066, 0.9956], ["C", "4a", 0.2084, 0.4296, 0.8137], ["C", "4a", 0.2226, 0.3156, 0.7539], ["C", "4a", 0.278, 0.2731, 0.1281], ["C", "4a", 0.2686, 0.0422, 0.993], ["C", "4a", 0.2624, 0.0783, 0.4139], ["C", "4a", 0.2983, 0.4945, 0.8925], ["C", "4a", 0.3259, 0.2677, 0.7726], ["C", "4a", 0.3728, 0.2091, 0.1322], ["C", "4a", 0.368, 0.0949, 0.0638], ["C", "4a", 0.4028, 0.4498, 0.9099], ["C", "4a", 0.4144, 0.3354, 0.8495], ["H", "4a", 0.0395, 0.2696, 0.1392], ["H", "4a", 0.0141, 0.2807, 0.9505], ["H", "4a", 0.0587, 0.0196, 0.8237], ["H", "4a", 0.0935, 0.3952, 0.0628], ["H", "4a", 0.2104, 0.1452, 0.4487], ["H", "4a", 0.2282, 0.0653, 0.2977], ["H", "4a", 0.2823, 0.3648, 0.1759], ["H", "4a", 0.3427, 0.1189, 0.4305], ["H", "4a", 0.4506, 0.2499, 0.1856], ["H", "4a", 0.442, 0.0456, 0.0643], ["O", "4a", 0.0093, 0.0385, 0.1284], ["N", "4a", 0.0724, 0.0503, 0.9276], ["F", "4a", 0.0125, 0.2153, 0.3705], ["F", "4a", 0.1086, 0.4741, 0.7975], ["F", "4a", 0.1368, 0.2507, 0.6814], ["F", "4a", 0.2824, 0.3969, 0.4509], ["F", "4a", 0.3395, 0.1564, 0.7207]], "relaxed_in": "r²SCAN+rVV10", "starting_structure": "a measured one from the Crystallography Open Database"}, "ground_state": {"method": "r²SCAN+rVV10", "program": "dft", "energy_above_hull_meV_per_atom": 331, "band_gap_eV": 3.86, "magnetic_order": "none"}, "notes_on_the_results": {"notes": ["Spin–orbit coupling doesn't change the gap in r²SCAN on this structure, and so is taken not to change HSE06's.", "The remaining notes are on the crystal's structure and ground state.", "Its volume ends 9% smaller and its cell's b ends 6% shorter than in the measured structure from which it began. The calculation leaves out thermal and zero-point expansion."]}, "run_times": {"this_property": ["HSE06 single point with band energies (64 atoms, 12 k-points, bands at 3 k-points): 1.9 min on 16 vCPUs (Intel Xeon).", "r²SCAN single point, 2 runs (64 atoms): 14 s (18 k-points) and 63 s (75 k-points) on 16 vCPUs (Intel Xeon).", "r²SCAN single point with band energies, 2 runs (64 atoms, 18 k-points): 30 s (bands at 19 k-points) and 87 s (bands at 59 k-points) on 16 vCPUs (Intel Xeon).", "r²SCAN+SOC single point with band energies (64 atoms, 18 k-points, with a search for the band edges over many further k-points): 3.2 min on 16 vCPUs (Intel Xeon).", "Together these used 2.2 vCPU-hours.", "Of these, the runs added for a study of the band edges with spin–orbit coupling (methods run: r²SCAN, r²SCAN+SOC) used 1.7 vCPU-hours.", "A calculation may also rest on runs that weren't added for it."]}}